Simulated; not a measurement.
{"fragment": "Ni(Me-amd)", "formula": "NiC4H9N2", "abbreviations": {"Me-amd": "N,N'-dimethylacetamidinate, C4H9N2"}, "face": "NiSi₂(111)", "about": "Part of a network of reactions for the thermal atomic layer deposition of NiSi2 on itself. The slab was cut from the crystal at rev-vdW-DF2's lattice (a = 5.437 Å), and is 10.9 Å thick, with its lowest 50% of atoms held and Si outermost. In rev-vdW-DF2 it had the lowest surface energy of 18 endings of 9 low-index faces that aren't polar, each in its smallest cell, at chemical potentials midway between those of the film's equilibria with its two neighbouring solids. In rev-vdW-DF2's tests of this slab with Cl, CO and an adatom, a finer k-mesh than the energies' moved an energy of adsorption by up to 0.02 eV (2.5%), a wider cell (where the site was the same) by 0.009 eV (1.1%), and more held layers by 0.01 eV (1.2%), where the percentages are of those energies' mean size.", "method": "Plane-wave PAW DFT. rev-vdW-DF2 made the structures and vibrations, from starts that learned potentials proposed, and r²SCAN+rVV10, optB88-vdW and RPBE are single points on those structures. optB88-vdW is close kin to rev-vdW-DF2, so their agreement shows little, and RPBE has no dispersion, so it binds large fragments too weakly. A star marks what is adsorbed. Each fragment is alone in its cell on a clean face, where a film that grows is crowded and rough. Energies are electronic, with no zero-point energy unless they say so. The slab is Ni36Si72, with its lowest 54 atoms held, in a cell of 1.15 nm² by 30 Å, with a dipole correction. Its k-mesh is 2×2 shifted for structures and 3×3 shifted for energies, which are extrapolated from a Gaussian smearing of 0.2 eV. Each energy had a search for lower electronic states. rev-vdW-DF2's also tested for a magnet, and the other methods have spin only where it found one. Free molecules and solids were relaxed in rev-vdW-DF2 too, in cells and meshes of their own, and each method has one cutoff for them and the slab. Atoms count as bonded within 1.22 times the sum of their covalent radii plus 0.1 Å, and hollows of different stacking aren't told apart. Wavenumbers are with the slab held still, so by the reduced mass the stretch of a bond to one of its atoms is too low, by up to about half where that atom is much the lighter.", "search": "The learned potential PET-MAD relaxed 112 starts, which were made by docking it at random sites. It then tried 96 changes to the lowest. Another learned potential relaxed 144 more starts. DFT relaxed 2 of the proposed structures.", "known_errors": ["Against 9 binding energies of H, O and small molecules on Ru, Rh and Ir, derived from measurements, the mean absolute error was 0.33 eV (29% of the mean size) in rev-vdW-DF2, 0.49 (43%) in r²SCAN+rVV10, 0.33 (29%) in optB88-vdW and 0.29 (25%) in RPBE. In rev-vdW-DF2, all of them were too strong. RPBE's error is mostly that of NH₃ and two alkanes, which it binds too weakly or not at all. In rev-vdW-DF2, 7 differences between them of over 0.2 eV (0.61 on average) were 25% off, and 100% had the right sign. So rev-vdW-DF2 missed our pass mark (0.2 eV and 25%, with differences under 50% off and 85% right in sign). Trends between faces are barely tested. No measured case had a halogen, a precursor or a large ligand, or was on Mo or a compound.", "In all 26 whole reactions that were checked against tabulated enthalpies (of metal halides, carbonyls and RuO₄), all four methods put the way from the gaseous precursor to the film too far uphill, by a mean 1.6 to 1.9 eV a molecule (47% to 57% of the mean size). Their spread doesn't show this error, and how it's shared among the steps is unknown.", "A random 75 early fragments were searched again, about three times as hard and from another seed. In rev-vdW-DF2 that found a state over 0.1 eV lower (3% of a mean formation energy) in 6 of them, by at most 0.8 eV. The larger ones among them had had about 50 to 65 starts on PET-MAD, where later ones have 112."], "first_starts_that_became_something_else_on_PET-MAD": {"Ni* + Me-amd*": 1}, "formation_energy_eV": {"reaction": "Ni(solid) + 4 CH4(g) + 2 NH3(g) → Ni(Me-amd)* + 6.5 H2(g)", "rev-vdW-DF2": 2.36, "r²SCAN+rVV10": 2.81, "optB88-vdW": 2.25, "RPBE": 4.01, "range": "1.76 eV, 62% of their mean size (0.56 eV without RPBE)", "signs": "agree"}, "in_rev-vdW-DF2": {"bonded": "Ni to 3 Ni and 4 Si; N to 1 Si", "bonds_to_the_slab_Å": {"Ni1–Si(s)": [2.22, 2.3, 2.3, 2.32], "Ni1–Ni(s)": [2.58, 2.59, 2.59], "N6–Si(s)": [1.83]}, "own_bonds_Å": {"C2–N6": 1.46, "N6–C7": 1.37, "C7–C8": 1.5, "Ni1–N12": 1.92, "C7–N12": 1.31, "N12–C13": 1.46}, "bader_charge_e": -0.77, "bader_charges_e": {"Ni1": -0.12, "C2": 0.32, "N6": -1.39, "C7": 1.02, "C8": 0.02, "N12": -1.12, "C13": 0.34}, "work_function_eV": {"clean": 4.74, "with_it": 3.55}, "d_band_centre_of_the_bonded_atoms_when_clean_eV": -2.67, "largest_move_of_a_slab_atom_Å": 0.36, "poses_and_their_eV_above_it_on_the_structures_mesh": [["Ni to 3 Ni and 4 Si; N to 1 Si", 0.0], ["Ni to 3 Ni and 4 Si; N to 1 Si", 1.08]], "structure_Å": "Ni1 0.00 0.00 0.60; C2 -3.37 1.95 2.78; H3 -3.95 1.26 3.42; H4 -3.06 2.82 3.39; H5 -4.03 2.31 1.99; N6 -2.22 1.29 2.17; C7 -1.27 0.75 3.01; C8 -1.48 0.88 4.49; H9 -2.42 0.40 4.79; H10 -1.57 1.94 4.77; H11 -0.66 0.44 5.06; N12 -0.23 0.14 2.50; C13 0.80 -0.45 3.37; H14 0.38 -1.23 4.02; H15 1.56 -0.91 2.74; H16 1.29 0.32 3.99; Si(s) -0.04 0.02 -1.62; Ni(s) -1.95 -1.09 -0.72; Ni(s) 1.90 -1.10 -0.76; Ni(s) -0.04 2.24 -0.72; Si(s) -0.03 -2.23 0.04; Si(s) -2.00 1.15 0.35; Si(s) 1.92 1.14 0.04"}, "run_times": ["a search for a fragment's poses with the learned potential PET-MAD (124 atoms): 2,072 s on 16 vCPUs (Intel Xeon).", "relaxations with a learned potential, and not DFT (124 atoms): 27 s on one shared H100.", "rev-vdW-DF2 relaxation of a slab, 3 runs (108 to 124 atoms): 33 to 274 s each on 16 vCPUs (AMD EPYC).", "rev-vdW-DF2 single point on a slab, with a search for lower electronic states, 3 runs (108 to 124 atoms): 26 to 346 s each on 16 vCPUs (AMD EPYC).", "r²SCAN+rVV10 single point on a slab, with a search for lower electronic states, 2 runs (108 to 124 atoms): 154 to 175 s each on 16 vCPUs (AMD EPYC).", "optB88-vdW single point on a slab, with a search for lower electronic states, 2 runs (108 to 124 atoms): 47 to 124 s each on 16 vCPUs (AMD EPYC, Intel Xeon).", "RPBE single point on a slab, with a search for lower electronic states, 2 runs (108 to 124 atoms): 34 to 135 s each on 16 vCPUs (AMD EPYC, Intel Xeon).", "rev-vdW-DF2 force constants of an adsorbate by finite differences in the DFT code, 3 runs (124 atoms): 581 to 1,340 s each on 16 vCPUs (AMD EPYC, Intel Xeon)."]}